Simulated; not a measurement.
{"material": "amorphous Hf₅₃Ta₄₇ oxide", "family": "amorphous high-κ oxides", "design": {"base": "Hf", "second": "Ta", "second_percent": 47, "third": null, "third_percent": 0, "fourth": null, "fourth_percent": 0, "nitrogen": 0}, "nominal_atomic_percent": {"Hf": 16.38, "O": 69.09, "Ta": 14.53}, "method": "One cell of this glass, which learned potentials quenched from the melt and DFT then relaxed. One cell's values scatter about the glass's. Springs kept the hot anions from pairing. So fast a quench leaves more disorder than a real glass has, and the composition may really crystallise or unmix. VASP then calculated the cells in r²SCAN+rVV10 at one k-point, without spin. A cell counts as relaxed if no force is over 0.15 eV/Å. A learned potential proposes how the ions follow a strain or a field, and directions in which it slides are pinned. That can leave one cell's modulus a fifth too high. The moduli are Voigt's averages, an upper bound. Neighbours are counted within 1.32 times the cation's usual distance to its three nearest anions, and their means are over the cations. The mean bond length averages each kind of bond's median. The formation energy is from the elements' crystals and molecules, whose runs had their own cutoff and k-meshes, with no correction. The electrons' responses are plain r²SCAN's. The spectrum is of independent electrons on a finer mesh, with the empty bands raised by HSE06's shift. Tauc's line is fitted where α is 30,000 to 200,000 per cm, and no gap is given where it ends well below the cells' lowest transitions. The index is at 633 nm, from ε∞ in a finite field, with that spectrum's dispersion.", "check_against_measurements": {"summary": "Against measurements on dense films and bulk glasses of oxides and oxynitrides, this method's mean error, and its root-mean-square error in a change, were: density 1% low and 5% (45 cases); Young's modulus 18% low and 21% (29 cases); index 1% high and 3% (34 cases); dielectric constant κ 3% low and 37% (76 cases); Tauc gap 13% low and 23% (31 cases, and 1 with no value). Over amorphous materials of all sorts, they were 1% high and 2% for 50 bond lengths, and 1% high and 13% for 53 coordination numbers. No formation energy or thermal conductivity was compared.", "properties": {"density": {"bar": "met", "least_change_taken_as_resolved": "12%"}, "Young's modulus": {"bar": "missed, with an error in a change of 21% (23% among films), against a bar of 11% and 64% for predicting no change", "least_change_taken_as_resolved": "26%"}, "refractive index": {"bar": "missed, with an error in a change of 4.1% among films, against a bar of 3.5% and 19% for predicting no change", "least_change_taken_as_resolved": "7%"}, "dielectric constant κ": {"bar": "missed, with an error in a change of 37% (45% among films), against a bar of 15% and 90% for predicting no change", "least_change_taken_as_resolved": "57%"}, "Tauc gap": {"bar": "missed, with an error in a change of 23%, against a bar of 9% and 39% for predicting no change", "least_change_taken_as_resolved": "26%"}, "mean bond length": {"bar": "missed, with an error in a change of 2.7% among films, against a bar of 2% and 22% for predicting no change", "least_change_taken_as_resolved": "4%"}, "mean coordination number": {"bar": "missed, with an error in a change of 13% (15% among films), against a bar of 10% and 69% for predicting no change", "least_change_taken_as_resolved": "17%"}}}, "atoms_in_the_cell": {"Hf": 16, "O": 67, "Ta": 14}, "density_g_per_cm3": 8.717, "youngs_modulus_gpa": 118.868, "mean_coordination": 6.1, "mean_bond_length_angstrom": 2.048, "formation_energy_ev_per_atom": -3.38, "static_dielectric_constant": 20.136, "refractive_index": 2.129, "tauc_gap_ev": 4.901, "bulk_modulus_gpa": 101.532, "shear_modulus_gpa": 45.548, "electronic_dielectric_constant": 4.374, "hse06_gap_between_levels_at_gamma_ev": 5.046, "failures": [], "structure_from_the_learned_potential": {"cubic_cell_side_angstrom": 10.788, "positions_angstrom": {"Hf": [[2.275, 5.53, 3.316], [1.336, 3.677, 7.295], [5.548, 6.441, 3.21], [9.872, 6.174, 3.429], [2.219, 3.352, 0.248], [7.04, 1.201, 0.494], [7.693, 8.732, 2.267], [4.931, 0.524, 2.9], [10.241, 9.404, 4.479], [9.01, 6.091, 6.67], [4.347, 7.849, 0.755], [3.054, 8.66, 4.067], [4.253, 2.394, 8.586], [5.584, 3.933, 0.948], [7.394, 3.403, 8.53], [0.79, 10.767, 7.47]], "O": [[4.078, 5.297, 4.422], [0.106, 1.859, 7.705], [6.907, 2.134, 4.275], [2.286, 3.011, 8.907], [6.753, 10.637, 2.013], [5.448, 7.058, 9.744], [3.355, 10.611, 4.317], [7.886, 5.383, 8.208], [3.435, 7.26, 2.666], [8.037, 2.288, 6.809], [7.716, 8.014, 0.324], [0.974, 9.235, 6.023], [2.318, 8.12, 0.459], [5.724, 8.26, 2.11], [10.173, 7.365, 5.164], [10.491, 6.977, 7.68], [5.353, 9.016, 7.17], [1.194, 9.005, 3.244], [2.225, 7.126, 4.989], [3.816, 10.03, 1.633], [5.109, 8.031, 4.648], [6.235, 4.474, 2.844], [2.535, 0.754, 6.708], [3.376, 3.304, 6.442], [8.692, 5.168, 4.864], [10.1, 4.163, 6.867], [0.814, 6.46, 2.063], [7.64, 2.903, 1.252], [1.083, 2.732, 5.508], [8.023, 7.831, 8.65], [4.631, 6.337, 7.153], [8.143, 9.217, 4.322], [9.021, 4.592, 2.425], [5.481, 3.891, 7.848], [2.742, 4.168, 1.973], [9.886, 10.721, 2.914], [7.447, 7.288, 6.148], [5.231, 1.407, 6.996], [6.276, 2.021, 9.559], [4.118, 3.64, 10.377], [7.516, 6.885, 3.162], [1.629, 10.301, 9.21], [4.23, 2.136, 4.061], [0.459, 4.286, 0.009], [0.901, 10.2, 0.952], [10.302, 2.315, 1.393], [5.266, 1.897, 1.432], [0.598, 5.091, 4.153], [9.717, 8.121, 2.509], [3.901, 0.858, 9.804], [10.175, 0.396, 5.668], [9.897, 9.877, 8.229], [2.084, 1.456, 0.786], [8.343, 10.63, 10.512], [6.393, 4.47, 5.406], [2.581, 8.033, 7.836], [5.888, 10.586, 4.632], [7.457, 10.34, 6.605], [10.364, 8.239, 10.602], [4.123, 9.098, 9.859], [1.501, 1.367, 3.532], [9.331, 2.685, 4.26], [6.655, 4.659, 10.217], [4.996, 5.922, 1.265], [8.908, 3.042, 9.765], [8.921, 5.712, 0.005], [1.873, 5.547, 7.053]], "Ta": [[9.917, 2.29, 5.973], [7.734, 3.815, 3.867], [4.739, 4.725, 6.176], [6.626, 1.076, 5.894], [7.417, 6.459, 9.913], [6.658, 8.838, 5.591], [1.245, 7.305, 6.674], [4.432, 7.927, 8.267], [9.023, 9.123, 9.628], [2.727, 1.602, 5.026], [2.763, 10.481, 10.666], [0.446, 0.909, 2.096], [9.471, 3.923, 0.545], [0.662, 8.242, 1.372]]}}, "structure_relaxed_by_dft": {"cubic_cell_side_angstrom": 10.717, "positions_angstrom": {"Hf": [[2.356, 5.572, 3.316], [1.258, 3.713, 7.222], [5.683, 6.443, 3.189], [9.83, 6.215, 3.42], [2.011, 3.3, 0.21], [7.257, 1.333, 0.438], [7.713, 8.852, 2.145], [5.094, 0.745, 2.814], [10.184, 9.436, 4.428], [8.832, 5.957, 6.667], [4.473, 7.845, 0.742], [3.206, 8.789, 3.827], [3.968, 2.199, 8.394], [5.057, 4.034, 0.966], [7.183, 3.221, 8.544], [0.658, 10.703, 7.526]], "O": [[4.117, 5.247, 4.368], [10.623, 1.843, 7.749], [6.785, 2.026, 4.041], [2.054, 2.982, 8.876], [6.797, 10.71, 1.944], [5.248, 6.9, 9.592], [3.231, 10.406, 4.934], [7.696, 5.208, 8.185], [3.59, 7.133, 2.529], [7.857, 2.287, 6.728], [7.556, 7.853, 0.304], [0.87, 9.25, 6.07], [2.417, 8.27, 0.54], [5.766, 8.361, 2.155], [10.192, 7.398, 5.067], [10.372, 6.882, 7.516], [5.307, 8.981, 7.075], [1.241, 9.086, 3.191], [2.265, 7.233, 4.773], [3.784, 10.04, 1.995], [5.106, 7.948, 4.587], [6.215, 4.43, 2.749], [2.464, 1.008, 7.127], [3.263, 3.338, 6.371], [8.628, 5.128, 4.739], [9.972, 4.139, 6.813], [0.885, 6.474, 2.057], [8.075, 2.683, 1.702], [1.017, 2.582, 5.547], [7.898, 7.591, 8.621], [4.673, 6.305, 7.069], [8.1, 9.218, 4.246], [9.129, 4.651, 2.364], [5.337, 3.692, 7.798], [3.013, 4.331, 1.724], [9.815, 0.093, 2.878], [7.411, 7.246, 6.046], [4.947, 1.382, 6.653], [6.263, 1.692, 9.399], [3.929, 3.463, 10.172], [7.607, 6.915, 3.078], [1.559, 10.185, 9.222], [4.102, 2.096, 4.009], [0.375, 4.391, 10.483], [0.802, 10.195, 0.926], [0.119, 2.63, 1.458], [5.468, 2.07, 1.34], [0.674, 5.086, 4.135], [9.706, 8.186, 2.46], [3.834, 0.776, 9.717], [9.993, 0.372, 5.689], [9.703, 9.798, 8.255], [2.248, 1.394, 0.883], [8.365, 10.337, 10.706], [6.383, 4.327, 5.373], [2.51, 8.0, 7.698], [5.781, 10.478, 4.508], [7.342, 10.343, 6.517], [10.345, 8.04, 10.493], [4.168, 9.07, 9.809], [1.608, 1.176, 3.676], [9.286, 2.611, 4.231], [6.45, 4.374, 10.214], [5.4, 6.069, 1.137], [8.638, 2.71, 9.972], [8.707, 5.531, 10.71], [1.875, 5.551, 6.894]], "Ta": [[9.765, 2.249, 5.998], [7.775, 3.692, 3.615], [4.747, 4.67, 6.137], [6.506, 1.116, 5.744], [7.153, 6.247, 9.898], [6.606, 8.809, 5.52], [1.18, 7.278, 6.448], [4.33, 7.902, 8.148], [8.91, 8.88, 9.617], [2.78, 1.525, 5.232], [2.705, 10.356, 10.643], [0.587, 0.957, 2.18], [9.447, 3.872, 0.584], [0.671, 8.236, 1.363]]}}, "run_times": ["melt and quench on the learned potential PET-MAD-S 1.6, 4 runs (97 atoms): 7,103 to 10,073 s each on 4 vCPUs (AMD EPYC).", "r²SCAN+rVV10 relaxation in VASP, 6 runs (97 atoms): 545 to 3,005 s each on 16 vCPUs (AMD EPYC, Intel Xeon).", "r²SCAN response to a field in VASP, 4 runs (97 atoms): 885 to 1,838 s each on 16 vCPUs (AMD EPYC, Intel Xeon).", "r²SCAN+rVV10 force constants in VASP, 4 runs (97 atoms): 678 to 1,033 s each on 16 vCPUs (AMD EPYC).", "r²SCAN+rVV10 elastic constants in VASP, 6 runs (97 atoms): 747 to 1,213 s each on 16 vCPUs (AMD EPYC, Intel Xeon).", "HSE06 levels in VASP, 4 runs (97 atoms): 205 to 305 s each on 16 vCPUs (AMD EPYC, Intel Xeon).", "r²SCAN optical spectrum in VASP, 4 runs (97 atoms): 444 to 608 s each on 16 vCPUs (Intel Xeon).", "melt and quench on the learned potential PET-MAD-S 1.6 (with VASP's single points, to correct its pressure), 2 runs (97 atoms): 3,775 to 5,157 s each on 4 vCPUs (AMD EPYC, Intel Xeon)."]}